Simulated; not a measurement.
{"formula": "Cd4Te3Se", "space_group": "R3m", "property": "point defect", "of": {"defect": "Li on Cd's site", "site": ["Cd", "3a", 0, 0, 0]}, "method": {"name": "HSE06 supercell at one k-point, with the atoms held where r²SCAN+rVV10 left them after a search in PBEsol, and corrected for its size", "program": "VASP 6.6.1, with our DFT code for the band gap and the permittivities, and pydefect 0.10.1 for the correction", "known_error": "Only two deep acceptors' levels were checked, which were 0.06 and 0.13 eV deeper than measured."}, "notes": ["Only the nearest neighbours are listed, so longer bonds may be left out.", "A shallow level's depth isn't the hybrid's own, since the model takes its mass and permittivity from the study in r²SCAN.", "The remaining notes are on the crystal's structure and ground state.", "Without spin–orbit coupling, a narrow gap in r²SCAN+rVV10 of a compound of Sb, Te, Hg or Tl can be too wide as well as too narrow.", "With spin–orbit coupling a gap in r²SCAN+rVV10 is usually too narrow, so it needn't be nearer the real one than the gap without."], "caution": "Some of these results are doubtful; see the notes after them.", "values": {"host_band_gap_eV": 1.19, "stable_charges": [0, -1], "transition_levels": [{"charges": "0/-1", "above_valence_band_eV": 0.07, "below_conduction_band_eV": 1.12, "kind": "shallow acceptor"}]}, "structure": {"cell": {"a": 4.536, "c": 44.43}, "sites": [["Cd", "3a", 0, 0, 0], ["Cd", "3a", 0, 0, 0.2473], ["Cd", "3a", 0, 0, 0.4948], ["Cd", "3a", 0, 0, 0.7424], ["Te", "3a", 0, 0, 0.184], ["Te", "3a", 0, 0, 0.4315], ["Te", "3a", 0, 0, 0.9364], ["Se", "3a", 0, 0, 0.6829]], "relaxed_in": "r²SCAN+rVV10", "starting_structure": "a calculated one from the Alexandria database"}, "ground_state": {"method": "r²SCAN+rVV10", "program": "our DFT code", "energy_above_hull_meV_per_atom": 14, "magnetic_order": "none"}, "notes_on_the_results": {"notes": ["Charges from +1 to −1 were calculated, in a supercell of 56 atoms whose images lie 12.0 Å apart. There, at one mean-value k-point, away from Γ, VASP relaxed ten defect structures with PBEsol, and then, with r²SCAN+rVV10, the best at each charge that the defect held. A relaxation stops, often at its first step in the second functional, once it is predicted to gain under 4 meV more in the first or 8 meV in the second, and that gain is counted. One that runs out of steps may have up to 50 meV left. The size correction (after Kumagai and Oba) uses a static permittivity of 10.5 to 10.6 by axis. Of three sites it is on the one that is lowest at a charge of −1, by 0.20 and 0.22 eV in PBEsol. Its other charges were started only there, and on another site its levels may differ. Of the four sites that Cd has, only three were calculated.", "VASP then ran HSE06 on two of the defect's structures and on the perfect cell, with the atoms held. Those are the states that were stable in r²SCAN or might become so, and the hybrid hasn't tested any other charge. The valence-band top is the perfect cell's highest level, moved by r²SCAN's step from its k-point to the true top, and the gap of 1.2 eV is HSE06's by our DFT code. These values leave out spin–orbit coupling, which narrows the ground state's gap by 0.26 eV.", "As the Fermi level rises through the gap, the defect's charge goes from 0 to −1. (0/−1) is shallow: no deeper state of its hole was found, and a hydrogen-like model with a calculated band mass of 0.55 free-electron masses binds it by roughly 0.068 eV. No positive state was found to be stable in the gap.", "Counting from the valence-band top, the study from r²SCAN+rVV10's energies, in the same gap, has (0/−1) shallow, about 0.068 eV from the valence-band top by a hydrogen-like model.", "At a charge of −1, it has 3 Se at 2.68 Å and 1 Te at 2.79 Å, where Cd had 3 Se at 2.72 Å and 1 Te at 2.83 Å.", "In HSE06 some of the charge is in a band at a charge of 0, so that state is left out.", "These further numbers aren't settled. A state at a charge of 0 isn't counted, since some of the charge is in a band. If it is counted, then by HSE06's own states, at 0 and −1, (0/−1) lies 0.04 eV above the valence-band top. The energy of so spread a hole depends on the cell. At its one k-point, the perfect crystal's highest filled level lies 0.16 eV below the valence-band top, and the hole gains up to 0.07 eV by exchange with itself.", "The remaining notes are on the crystal's structure and ground state.", "Another structure of this formula, one from the Materials Project in space group Pmm2, lies 6 meV per atom below the crystal."]}, "run_times": {"this_property": ["Our DFT code, r²SCAN single point, 2 runs (8 atoms): 11 s (49 k-points) and 16 s (128 k-points) on 4 vCPUs (AMD EPYC).", "Our DFT code, r²SCAN single point with band energies, 3 runs (8 atoms, 100 k-points): from 12 s (bands at 3 k-points) to 24 s (bands at 59 k-points) on 4 vCPUs, summing to 59 s.", "Our DFT code, HSE06 single point (8 atoms, 100 k-points): 95 s on 16 vCPUs (AMD EPYC).", "Our DFT code, r²SCAN DFPT Γ-point phonons, permittivity and Born charges with their ground state (8 atoms, 100 k-points, 675-point k-mesh for the density and further k-points of its own for the field's response): 1.9 min on 16 vCPUs (AMD EPYC).", "pydefect, finite-size charge corrections, 10 runs: 2 to 3 s each on 4 vCPUs, summing to 24 s.", "Its runs, timed or not, include those on the perfect crystal, and the semilocal search for the defect's structures."]}}